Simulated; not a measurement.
{"formula": "MnICl", "space_group": "P2_1/c", "property": "one free layer's structure and bands, and the energy to peel it off the crystal", "method": {"name": "r²SCAN+U+rVV10 (U = 1.7 eV on Mn), with HSE06 for the gap that is marked so", "program": "dft", "known_error": "Layers with moments or a Hubbard U are all but untested against measurement, and in our tests of r²SCAN+rVV10 on others its exfoliation energies lay within the wide scatter of measurements for three crystals and 35% under the one measurement for a fourth, the gaps of 11 monolayers were on average a fifth narrower than tunnelling spectra give on a substrate (which itself narrows them), and the ionisation energies of three dichalcogenides were within 0.15 eV of the usual values on a substrate, so that with the narrow gaps their affinities came out 0.4 to 0.6 eV too large, while wide-gap BN's ionisation energy was 1.5 eV too small. Those tests were all without HSE06."}, "notes": ["X lies along the layer's a, and Y along its b.", "The layer's gap and levels depend on the Hubbard U, and on the program: in our tests on three such layers, two programs' gaps differed by 0.03 to 0.5 eV.", "The layer's other figures leave out spin–orbit coupling.", "The free layer keeps the order of spins that it has within the crystal, though the crystal as a whole is antiferromagnetic, and no other was tried.", "The shortest contact between the crystal's layers is I–Cl.", "The layer was relaxed with about 14 Å of vacuum between its images, keeping its symmetry, and wasn't tested for distortions or unstable vibrations. Its cell is converged to about 0.3% by its stress, with any steps made between relaxations in fixed cells.", "The space group and the ground state are the bulk crystal's, as are the sizes of the errors in the later notes, though their warnings about the method hold for the layer too.", "The remaining notes are on the crystal's structure and ground state.", "In our tests on five chlorides and bromides, the gap in r²SCAN with a U was up to 1.5 eV too narrow.", "r²SCAN+U+rVV10 can choose the wrong magnetic order, or give one to a crystal that really has none."], "caution": "Some of these results are doubtful; see the notes after them.", "structure": {"free_layer": {"layer_group_in_its_standard_setting": "p2_1/b11", "cell": {"a": 6.773, "b": 7.796, "gamma": 90.0}, "columns": ["element", "x", "y", "height_Å", "moment_within_its_sphere_μB"], "atoms": [["Mn", 0.2388, 0.3735, -0.05, 4.5], ["Mn", 0.7388, 0.1265, -0.05, 4.5], ["Mn", 0.2612, 0.8735, 0.05, 4.5], ["Mn", 0.7612, 0.6265, 0.05, 4.5], ["I", 0.0801, 0.1114, -1.807, 0.06], ["I", 0.5801, 0.3886, -1.807, 0.06], ["I", 0.4199, 0.6114, 1.807, 0.06], ["I", 0.9199, 0.8886, 1.807, 0.06], ["Cl", 0.0861, 0.6321, -1.255, 0.07], ["Cl", 0.5861, 0.8679, -1.255, 0.07], ["Cl", 0.4139, 0.1321, 1.255, 0.07], ["Cl", 0.9139, 0.3679, 1.255, 0.07]], "relaxed_in": "r²SCAN+U+rVV10 (U = 1.7 eV on Mn)"}, "bulk_crystal": {"cell": {"a": 6.739, "b": 7.774, "c": 6.783, "beta": 96.7}, "sites": [["Mn", "4e", 0.0067, 0.1255, 0.2403], ["I", "4e", 0.2687, 0.1141, 0.6127], ["Cl", "4e", 0.1886, 0.6325, 0.6064]], "relaxed_in": "r²SCAN+U+rVV10 (U = 1.7 eV on Mn)", "starting_structure": "a calculated one from the Alexandria database"}}, "values": {"exfoliation_energy_meV_per_Å2": 10.9, "exfoliation_energy_meV_per_atom": 48, "layer_band_gap_eV": 3.21, "layer_gap_is_direct": false, "layer_least_direct_gap_within_one_spin_eV": 3.96, "layer_valence_top_at": "Γ", "layer_conduction_bottom_at": "X", "layer_band_gap_hse06_eV": 3.75, "layer_band_gap_with_spin_orbit_eV": 3.04, "layer_ionisation_energy_eV": 6.49, "layer_electron_affinity_eV": 3.28, "layer_magnetic_order": "ferromagnetic", "layer_net_moment_μB_per_formula_unit": 5.0, "layer_thickness_between_outermost_nuclei_Å": 3.61, "layer_strain_when_freed_percent": {"least": -0.1, "greatest": 0.3}, "layer_spacing_in_the_crystal_Å": 6.69, "shortest_contact_between_layers_Å": 3.92}, "ground_state": {"method": "r²SCAN+U+rVV10", "program": "dft", "energy_above_hull_meV_per_atom": 19, "magnetic_order": "antiferromagnetic"}, "notes_on_the_results": {"notes": ["The edges of the layer's gap belong to opposite spins.", "Where the edges lie is less sure than the gap, since other valleys may come close.", "In HSE06, by the DFT code, at the same positions and without spin–orbit coupling, the layer's gap is 3.75 eV. The crystal's gap in HSE06 is 3.71 eV.", "In the DFT code's r²SCAN+U+rVV10, the layer's gap is 3.04 eV with spin–orbit coupling and 3.21 eV without. The run with the coupling was started with the spins along the layer's normal."]}, "run_times": {"this_property": ["r²SCAN+U+rVV10 single point, 9 runs (24 atoms, 24 k-points, spin-polarised): 12 to 66 s each on 16 vCPUs, summing to 5.6 min.", "r²SCAN+U+rVV10 single point, 2 runs (12 atoms, 12 k-points, spin-polarised, cell with vacuum): 59 to 64 s each on 4 vCPUs (Intel Xeon).", "r²SCAN+U+rVV10 relaxation in a fixed cell, 4 runs (12 atoms, 12 k-points, spin-polarised, cell with vacuum): from 15 s (2 steps) to 29 s (4 steps) on 16 vCPUs (Intel Xeon), summing to 94 s.", "r²SCAN+U+rVV10 single point with band energies, 7 runs (12 atoms, spin-polarised, cell with vacuum): from 11 s (8 k-points, bands at 16 k-points) to 36 s (12 k-points, bands at 20 k-points) on 16 vCPUs, summing to 2.6 min.", "HSE06 single point with band energies, 2 runs (spin-polarised): 55 s (12 atoms, 9 k-points, bands at 4 k-points, cell with vacuum) and 94 s (24 atoms, 12 k-points, bands at 3 k-points) on 32 vCPUs (Intel Xeon).", "r²SCAN+U+rVV10+SOC single point with band energies, 2 runs (12 atoms, 8 k-points, cell with vacuum): 21 s (bands at 16 k-points) and 31 s (with a search for the band edges over many further k-points) on 16 vCPUs.", "Together these used 4.3 vCPU-hours."]}}